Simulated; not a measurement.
{"formula": "La3NiRu", "space_group": "Pmmn", "property": "magnetic moments under pressure", "method": {"name": "r²SCAN, from cells of slightly less and more volume with the shape and atoms relaxed, at 0 K", "program": "dft", "known_error": "In our tests of r²SCAN on three strongly magnetic metals, the net moment's fall with pressure was within 12% of the measured one in two of them, but three times too small in YFe₂, and in 29 crystals whose d ln m/d ln V was 1 or more, another meta-GGA found no magnetic order in half, and typically differed by a factor of two in the rest."}, "caution": "Some of these results are doubtful; see the notes after them.", "structure": {"origin_choice": 2, "cell": {"a": 3.926, "b": 10.012, "c": 6.633}, "sites": [["La", "2a", 0.25, 0.25, 0.2472], ["La", "4e", 0.25, 0.0662, 0.7394], ["Ni", "2b", 0.25, 0.75, 0.0689], ["Ru", "2b", 0.25, 0.75, 0.4661]], "relaxed_in": "r²SCAN", "starting_structure": "a calculated one from the Alexandria database"}, "values": {"log_moment_slope_with_log_volume": 1.75, "hydrostatic_bulk_modulus_GPa": 41.6}, "ground_state": {"method": "r²SCAN", "program": "dft", "energy_above_hull_meV_per_atom": 83, "magnetic_order": "ferromagnetic", "kind_of_order_is_decided_in_this_method": false}, "notes_on_the_results": {"notes": ["With 2% less and more volume (steps of 0.02 in ln V), and the shape and atoms relaxed, in the same magnetic order, the pressure changes by +0.87 and −0.79 GPa, which is a bulk modulus of 41.6 GPa. Each 1% of volume changes a by 0.12%, b by 0.55% and c by 0.33%.", "The integral of the spin density's size, which is 0.15 μB per atom, changes by −3.75% when squeezed and by +3.27% when stretched, so d ln m/d ln V is 1.75. The net moment changes by −0.013 and +0.013 μB per formula unit.", "Its elastic constants didn't settle whether the structure is mechanically stable, and these results are for it with its symmetry kept.", "The remaining notes are on the crystal's structure and ground state.", "The magnetic order is undecided, since a rougher run with opposed spins, which are slight within the atomic spheres, ended near or below parallel spins and wasn't followed up. DFT often gives a metal weak moments that the real one lacks, so this one's may not be real."]}, "run_times": {"this_property": ["r²SCAN relaxation in a fixed cell, 6 runs (10 atoms, 336 k-points, spin-polarised): from 45 s (5 steps) to 2.2 min (4 steps) on 16 vCPUs, summing to 9.1 min."]}}